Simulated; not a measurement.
{"formula": "Co3IrGa4", "space_group": "I4/mmm", "property": "Bader charges", "method": {"name": "r²SCAN, with Bader's analysis of the density", "program": "our DFT code", "known_error": "In our tests on over 100 crystals, our DFT code's and VASP's mean charges of an element differed by 0.01 e in the median, and by about 0.3 e at most, in perchlorates, where our DFT code's match a calculation with all the electrons."}, "notes": ["Sites are numbered by element in the order of the structure's list, and are given only where an element's atoms differ by 0.05 e or more.", "A Bader charge is not an oxidation state: in a salt it's usually smaller, and in an alloy it also counts how the atoms share the space.", "Our own script averages the atoms' charges, and gives any maximum of the density on a bond between two like atoms of a non-metal or metalloid to those atoms.", "Electrons between the atoms, as in an electride, count as an atom's unless the density has a maximum there.", "The values leave out spin–orbit coupling.", "The remaining notes are on the crystal's structure and ground state.", "r²SCAN puts the magnetic metals Cr, Fe and Co too low in energy beside many of their compounds, so one that has been made can seem unstable, most of all where that element is among its competing phases.", "r²SCAN can give a metal moments that are too large, or that the real one lacks, and can choose the wrong order."], "caution": "The crystal's structure or ground state is in some doubt; see the notes after the results.", "values": {"mean_charges_e": {"Co": -0.23, "Ir": -1.27, "Ga": 0.49}, "charges_of_unlike_sites_e": {"Co1": -0.06, "Co2": -0.31}, "mean_basin_volumes_Å3": {"Co": 11.9, "Ir": 18.8, "Ga": 11.1}}, "structure": {"cell": {"a": 4.145, "c": 11.49}, "sites": [["Co", "2a", 0, 0, 0], ["Co", "4e", 0, 0, 0.249], ["Ir", "2b", 0, 0, 0.5], ["Ga", "8g", 0, 0.5, 0.1307]], "relaxed_in": "r²SCAN", "starting_structure": "a calculated one from the Alexandria database"}, "ground_state": {"method": "r²SCAN", "program": "our DFT code", "energy_above_hull_meV_per_atom": 33, "magnetic_order": "ferrimagnetic", "kind_of_order_is_decided_in_this_method": false}, "notes_on_the_results": {"notes": ["The remaining notes are on the crystal's structure and ground state.", "The magnetic order is undecided, since the lowest states are too close to rank with confidence."]}, "run_times": {"this_property": ["Our DFT code, r²SCAN single point with Bader charges (8 atoms, 864 k-points, spin-polarised): 1.8 min on 4 vCPUs (AMD EPYC)."]}}